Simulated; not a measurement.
{"material": "amorphous SiO₂/largely crystalline HfO₂ with an oxide layer of 50% Ge and 50% Zr", "family": "dipole layers between amorphous silica and largely crystalline hafnia", "design": {"dopant": "Ge", "codopant": "Zr", "share": 50}, "added_cations_1e14_per_cm2": {"Ge": 3.63, "Zr": 3.63}, "method": "Learned potentials made this structure. NEP89 quenched the two films, and PET-MAD relaxed them, and then, with every mass set to 25 u, melted the middle of the stack at 5000 K, held it at 3200 K for 4.5 ps, cooled it to 1400 K in 9 ps and then to 100 K, and relaxed it. r²SCAN at 500 eV (PAW, Γ point, dipole correction) then relaxed it for up to 12 steps, towards 0.12 eV/Å. Atoms tagged 0 stayed where the potentials put them, and those tagged 2 moved as one body. The undoped stacks' and crystalline oxides' values were calculated beforehand in the DFT code, with the same PAW files. A threshold shift is the vacuum step of a blank, which is the same stack with a layer of HfO₂, less this stack's.", "check_against_measurements": "This method missed its check: for six elements, differences between mean shifts were 0.32 V off, where 0.25 was allowed and predicting no change gives 0.44. That supports a large change's direction, and not its size. The other quantities are unchecked. No measured shift was compared for Ge. No measured shift was compared for Zr.", "limits": "There is no silicon channel, gate metal or fixed charge, and the layer was put at the interface by hand. The potentials have no explicit long-range electrostatics. PET-MAD's energies favour large dipoles more than r²SCAN's do, so it probably exaggerates differences between layers. The slab's free faces can set its gap. The melt's height is fixed by an assumed volume for each oxide, which the added thickness mostly repeats.", "note": "This is one small glass. Its step scatters from glass to glass by 0.6 to 1.2 V, depending on the layer, so only the mean of many is a prediction. A state's shares are as the DFT code divides it among the atoms, and another division would give other shares.", "zero_of_the_shifts": "The blank only adds HfO₂ to HfO₂, which should shift nothing, yet its vacuum step lies 0.26 ± 0.05 V from that of the stack with no layer, for an unknown cause. So the zero of these shifts is unsure by about that much, and those from the blank were mostly more negative than the measured ones. This layer's mean shift is negative from the blank and positive from the stack with no layer, so the calculation doesn't show which way it moves a threshold.", "threshold_shift_of_all_cells_V": {"mean": -0.046, "standard_error": 0.062, "cells": 127, "mean_from_the_stack_with_no_layer": 0.218}, "r2SCAN": {"vacuum_step_hafnia_less_silica_eV": -2.689, "slab_gap_eV": 2.877, "highest_filled_state_shares": {"O": 0.95, "Si": 0.04, "Hf": 0.0, "Zr": 0.01, "Ge": 0.0}, "lowest_empty_state_shares": {"O": 0.41, "Si": 0.0, "Hf": 0.53, "Zr": 0.0, "Ge": 0.06}, "threshold_shift_V": 0.761, "largest_force_left_eV_per_angstrom": 0.109, "dopants": {"Ge": {"effective_coordination_number": 4.18, "oxygen_bond_angstrom": 1.781, "share_of_its_oxygens_on_Si": 0.18, "share_of_its_oxygens_on_Hf": 0.76}, "Zr": {"effective_coordination_number": 4.62, "oxygen_bond_angstrom": 2.029, "share_of_its_oxygens_on_Si": 0.55, "share_of_its_oxygens_on_Hf": 0.35}}, "Si_O_Si_bridges": 41, "oxygens_on_one_Si": 14, "O_O_bonds": 0}, "structure_from_the_learned_potentials": {"cell_angstrom": [10.5, 10.5, 29.0], "elements": "O O O O Si O O Si Si Si O O Si O O O O Si Si O O O O O Si Si O Si O O O O O Si Si Si O Si Si Si Si O O O O O O Si O O O O O O O O O O Si Si Si O O Si O O Si O O O Si O O O O O Hf O O Hf O O O O Hf O O O O O O O Hf O Hf O Hf O O Hf O O Hf Hf Hf Hf O Hf Hf O O Hf O O Hf O O O O O O Hf Hf O Hf O O O O O Hf Hf Hf O O Hf O Hf O O Hf O O O Zr O O O O O O Ge O O Ge O O O Ge Ge Zr Zr O O O Zr O O", "tags": "101101000001100010010001011001010111111110001101100101011110111010010001211112222122122111112211122211121112211212122121211121121212222212211222111111111111111111111111", "positions_angstrom": [[2.479, 7.08, 10.004], [8.428, 9.501, 7.328], [1.203, 2.691, 9.516], [0.416, 3.905, 14.582], [6.46, 1.243, 5.852], [8.133, 7.042, 11.81], [7.334, 5.438, 5.569], [0.918, 10.482, 6.366], [5.293, 10.36, 8.097], [8.407, 6.592, 6.027], [3.147, 2.494, 5.935], [3.182, 0.552, 13.052], [7.827, 8.513, 11.237], [2.041, 4.934, 5.905], [6.105, 4.55, 7.819], [6.341, 0.931, 7.444], [5.203, 0.043, 9.679], [0.314, 2.493, 8.179], [7.405, 8.448, 8.024], [1.077, 9.925, 10.46], [0.814, 1.424, 7.088], [8.409, 8.034, 5.197], [5.873, 8.886, 7.635], [4.876, 5.014, 10.241], [0.693, 5.272, 6.773], [1.948, 0.366, 13.988], [0.217, 9.29, 18.608], [3.574, 0.929, 5.98], [9.287, 2.164, 8.572], [5.17, 2.636, 9.422], [3.861, 0.274, 7.456], [3.65, 8.758, 11.631], [2.281, 0.068, 5.468], [0.319, 9.326, 9.115], [2.752, 7.474, 11.574], [9.992, 3.562, 13.193], [2.807, 3.89, 11.189], [1.046, 6.544, 9.529], [8.904, 1.129, 9.755], [4.986, 4.223, 14.582], [10.493, 10.346, 11.648], [7.872, 6.982, 7.519], [10.147, 10.115, 5.418], [5.003, 0.852, 5.182], [6.7, 9.333, 11.953], [10.476, 7.778, 9.518], [0.218, 3.897, 7.438], [5.794, 1.45, 10.327], [0.608, 0.04, 13.114], [9.927, 5.966, 6.002], [1.153, 6.205, 8.001], [4.742, 4.136, 12.976], [7.592, 0.254, 5.192], [1.263, 7.483, 12.255], [3.555, 4.084, 7.946], [7.377, 1.36, 10.042], [3.567, 6.23, 12.224], [5.433, 1.405, 11.855], [1.28, 3.745, 10.757], [6.264, 4.364, 6.187], [4.054, 4.81, 11.663], [9.487, 10.226, 9.203], [0.607, 5.208, 10.37], [4.898, 4.13, 8.859], [9.67, 1.168, 11.187], [6.743, 2.852, 5.737], [3.355, 4.049, 6.32], [8.39, 4.783, 15.571], [0.94, 9.397, 7.57], [4.732, 4.597, 5.632], [8.635, 9.6, 5.719], [7.571, 8.486, 9.628], [4.527, 9.638, 22.003], [3.15, 1.141, 20.033], [5.645, 9.392, 18.09], [3.18, 4.198, 20.172], [7.589, 2.719, 19.446], [7.296, 0.892, 23.762], [1.998, 9.636, 21.796], [0.756, 2.638, 23.385], [7.296, 7.894, 23.774], [3.524, 4.19, 15.481], [7.296, 4.387, 23.769], [4.853, 4.392, 23.811], [5.969, 9.798, 15.923], [4.853, 7.886, 23.814], [4.532, 2.64, 21.998], [8.43, 7.985, 20.198], [5.858, 7.818, 20.049], [8.547, 4.535, 20.265], [7.313, 0.48, 15.204], [1.848, 1.72, 14.9], [6.001, 2.639, 23.391], [9.775, 9.638, 22.006], [0.954, 2.684, 16.269], [0.661, 4.519, 19.99], [4.602, 2.692, 19.612], [4.854, 0.891, 23.814], [7.247, 6.147, 21.813], [6.0, 9.638, 23.394], [10.067, 2.794, 18.634], [2.99, 7.872, 20.081], [9.652, 0.727, 18.206], [0.751, 6.139, 23.387], [1.397, 2.666, 19.72], [1.914, 9.92, 19.562], [5.718, 6.258, 18.026], [3.413, 7.889, 22.282], [5.996, 6.14, 23.394], [8.461, 0.857, 20.079], [5.985, 4.113, 20.075], [8.66, 7.89, 22.296], [8.352, 9.521, 18.161], [7.246, 9.64, 21.809], [6.933, 5.885, 19.667], [4.53, 6.141, 21.994], [10.108, 4.392, 23.816], [5.987, 1.28, 19.699], [2.049, 7.892, 23.76], [1.563, 0.828, 17.612], [9.776, 6.142, 22.001], [1.998, 5.994, 19.718], [6.943, 9.751, 19.637], [4.348, 0.533, 16.457], [3.416, 4.39, 22.279], [7.682, 4.437, 18.11], [2.225, 3.328, 17.851], [2.003, 2.641, 21.796], [6.902, 7.994, 16.042], [2.05, 4.386, 23.754], [4.53, 7.816, 18.561], [3.418, 0.889, 22.28], [8.664, 4.391, 22.294], [10.109, 0.89, 23.814], [9.779, 2.642, 22.002], [0.755, 9.636, 23.386], [0.267, 6.763, 19.036], [8.666, 0.89, 22.291], [2.049, 0.887, 23.75], [3.154, 5.977, 17.993], [9.694, 4.923, 18.53], [2.0, 6.145, 21.801], [10.107, 7.887, 23.818], [7.252, 2.645, 21.808], [9.9, 7.064, 12.746], [4.849, 3.413, 17.813], [9.57, 5.097, 12.924], [5.568, 5.652, 15.066], [0.55, 0.865, 19.96], [7.812, 1.753, 17.7], [8.851, 2.593, 13.725], [10.017, 5.326, 15.283], [2.952, 9.142, 17.923], [10.108, 6.968, 14.798], [9.435, 8.066, 18.732], [5.025, 9.314, 14.356], [9.844, 1.591, 16.291], [9.377, 9.112, 11.788], [2.779, 10.394, 16.618], [3.557, 4.391, 17.218], [6.97, 6.123, 16.351], [7.823, 2.3, 15.473], [6.032, 3.095, 15.069], [8.534, 6.675, 18.016], [0.309, 4.828, 16.825], [4.858, 10.037, 12.524], [0.492, 3.134, 12.02], [2.022, 9.722, 15.194]]}, "structure_after_r2SCAN": {"cell_angstrom": [10.5, 10.5, 29.0], "elements": "O O O O Si O O Si Si Si O O Si O O O O Si Si O O O O O Si Si O Si O O O O O Si Si Si O Si Si Si Si O O O O O O Si O O O O O O O O O O Si Si Si O O Si O O Si O O O Si O O O O O Hf O O Hf O O O O Hf O O O O O O O Hf O Hf O Hf O O Hf O O Hf Hf Hf Hf O Hf Hf O O Hf O O Hf O O O O O O Hf Hf O Hf O O O O O Hf Hf Hf O O Hf O Hf O O Hf O O O Zr O O O O O O Ge O O Ge O O O Ge Ge Zr Zr O O O Zr O O", "tags": "101101000001100010010001011001010111111110001101100101011110111010010001211112222122122111112211122211121112211212122121211121121212222212211222111111111111111111111111", "positions_angstrom": [[2.548, 7.16, 9.951], [8.428, 9.501, 7.328], [1.211, 2.695, 9.517], [0.54, 4.227, 14.521], [6.46, 1.243, 5.852], [8.095, 7.162, 11.88], [7.334, 5.438, 5.569], [0.918, 10.482, 6.366], [5.293, 10.36, 8.097], [8.407, 6.592, 6.027], [3.147, 2.494, 5.935], [3.15, 0.585, 12.896], [7.825, 8.6, 11.222], [2.041, 4.934, 5.905], [6.105, 4.55, 7.819], [6.341, 0.931, 7.444], [5.207, 0.064, 9.686], [0.314, 2.493, 8.179], [7.405, 8.448, 8.024], [1.113, 9.993, 10.434], [0.814, 1.424, 7.088], [8.409, 8.034, 5.197], [5.873, 8.886, 7.635], [4.898, 4.996, 10.264], [0.693, 5.272, 6.773], [1.958, 0.48, 13.891], [0.366, 9.859, 18.68], [3.574, 0.929, 5.98], [9.287, 2.164, 8.572], [5.17, 2.632, 9.371], [3.861, 0.274, 7.456], [3.819, 8.706, 11.64], [2.281, 0.068, 5.468], [0.341, 9.347, 9.114], [2.813, 7.511, 11.53], [10.089, 3.772, 13.17], [2.886, 3.789, 11.213], [1.118, 6.578, 9.517], [8.91, 1.141, 9.75], [4.964, 4.384, 14.67], [10.523, 10.417, 11.61], [7.872, 6.982, 7.519], [10.147, 10.115, 5.418], [5.003, 0.852, 5.182], [6.766, 9.517, 11.914], [10.526, 7.798, 9.559], [0.218, 3.897, 7.438], [5.808, 1.485, 10.293], [0.593, 0.077, 13.102], [9.927, 5.966, 6.002], [1.153, 6.205, 8.001], [4.759, 4.256, 13.07], [7.592, 0.254, 5.192], [1.329, 7.632, 12.202], [3.555, 4.084, 7.946], [7.386, 1.361, 10.034], [3.476, 6.19, 12.191], [5.448, 1.525, 11.824], [1.357, 3.748, 10.745], [6.264, 4.364, 6.187], [4.067, 4.795, 11.679], [9.492, 10.226, 9.225], [0.757, 5.237, 10.381], [4.898, 4.13, 8.859], [9.695, 1.239, 11.173], [6.743, 2.852, 5.737], [3.355, 4.049, 6.32], [8.419, 5.106, 15.52], [0.94, 9.397, 7.57], [4.732, 4.597, 5.632], [8.635, 9.6, 5.719], [7.574, 8.492, 9.626], [4.655, 10.258, 22.008], [3.301, 1.741, 20.066], [5.838, 9.912, 18.054], [3.305, 4.814, 20.178], [7.782, 3.302, 19.438], [7.424, 1.512, 23.768], [2.126, 10.256, 21.802], [0.884, 3.258, 23.39], [7.424, 8.514, 23.779], [3.442, 4.309, 15.552], [7.424, 5.007, 23.774], [4.98, 5.012, 23.816], [6.138, 10.132, 15.86], [4.98, 8.506, 23.819], [4.659, 3.26, 22.003], [8.594, 8.599, 20.208], [5.996, 8.437, 20.088], [8.671, 5.193, 20.268], [7.564, 0.792, 15.286], [1.85, 1.897, 14.709], [6.129, 3.259, 23.397], [9.902, 10.258, 22.011], [1.299, 3.058, 16.118], [0.78, 5.167, 19.981], [4.762, 3.286, 19.654], [4.982, 1.511, 23.819], [7.375, 6.767, 21.819], [6.127, 10.258, 23.4], [10.011, 3.367, 18.886], [3.138, 8.464, 20.085], [9.801, 1.293, 18.241], [0.879, 6.759, 23.393], [1.485, 3.304, 19.785], [2.117, 10.519, 19.488], [5.816, 6.762, 18.108], [3.541, 8.508, 22.288], [6.123, 6.759, 23.4], [8.602, 1.394, 20.106], [6.148, 4.684, 20.072], [8.788, 8.51, 22.301], [8.513, 10.077, 18.138], [7.374, 10.26, 21.815], [7.087, 6.487, 19.692], [4.658, 6.76, 22.0], [10.236, 5.012, 23.821], [6.136, 1.852, 19.704], [2.177, 8.512, 23.766], [1.829, 1.272, 17.484], [9.904, 6.762, 22.007], [2.129, 6.618, 19.694], [7.094, 10.361, 19.625], [4.506, 0.882, 16.273], [3.544, 5.01, 22.285], [7.798, 4.981, 18.089], [2.27, 3.812, 17.912], [2.13, 3.261, 21.802], [6.946, 8.254, 16.035], [2.177, 5.005, 23.759], [4.719, 8.37, 18.578], [3.546, 1.509, 22.285], [8.792, 5.011, 22.3], [10.237, 1.51, 23.819], [9.906, 3.262, 22.007], [0.882, 10.256, 23.392], [0.409, 7.334, 18.92], [8.794, 1.51, 22.297], [2.177, 1.506, 23.756], [3.219, 6.476, 17.939], [9.829, 5.488, 18.497], [2.128, 6.765, 21.806], [10.235, 8.507, 23.823], [7.379, 3.264, 21.813], [9.944, 7.241, 12.667], [4.932, 3.968, 17.834], [9.636, 5.275, 12.844], [5.432, 5.824, 15.285], [0.739, 1.456, 19.862], [7.932, 2.255, 17.721], [8.967, 2.842, 13.797], [10.069, 5.598, 15.226], [3.126, 9.607, 17.899], [10.148, 7.228, 14.701], [9.566, 8.631, 18.712], [5.179, 9.585, 14.322], [10.058, 2.225, 16.418], [9.4, 9.186, 11.734], [2.944, 10.742, 16.5], [3.594, 4.874, 17.24], [6.985, 6.391, 16.384], [7.941, 2.654, 15.532], [6.083, 3.333, 15.161], [8.61, 7.212, 18.072], [0.369, 5.203, 16.781], [4.897, 10.146, 12.457], [0.543, 3.209, 12.032], [2.13, 9.94, 15.181]]}, "run_times": ["melt and quench of 2 cells with the learned potential PET-MAD, 64 runs (168 atoms): 2,109 to 6,136 s each on 4 vCPUs (AMD EPYC, Intel Xeon).", "r²SCAN relaxation, 128 runs (168 atoms): 109 to 1,569 s each on 16 vCPUs (AMD EPYC, Intel Xeon).", "HSE06 single point, 4 runs (168 atoms): 424 to 1,477 s each on 16 vCPUs (AMD EPYC, Intel Xeon)."]}